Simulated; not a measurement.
{"formula": "Na2NpGeTe4", "space_group": "P2/m", "property": "Mössbauer parameters", "of": {"nucleus": "237Np"}, "method": {"name": "r²SCAN+rVV10", "program": "dft", "known_error": "In our tests its isomer shifts missed 6 measured ones by 6 mm/s on average, of a range of 92."}, "notes": ["The parameters are for atoms at rest. They are calculated with harder PAW data than usual. Velocities are for the γ ray of 59.54 keV. The coupling is eQVzz, for the ground level's tabulated quadrupole moment Q of +3886 mb (Stone, IAEA, INDC(NDS)-0833, 2021).", "The isomer shift is against NpAl₂, from the density at the nucleus by a straight line that is fitted to the measured shifts of 6 sites. So few sites, of which only one is in a metal, make the known error itself unsure. The one of Np(VI) was missed by 16 mm/s when it was left out of the fit. We haven't compared this nucleus's calculated couplings with measured ones.", "Spin–orbit coupling is left out, which can move the gradients at and beside Np and Te. In our tests it moved some heavy elements' by next to nothing, and Bi's in Bi₂Se₃ by over half.", "The gradients are those of the magnetic state, whose order, uneven filling of the orbitals or slight distortion can give a site a gradient or an asymmetry that the structure's symmetry forbids.", "The remaining notes are on the crystal's structure and ground state.", "A partly filled 5f shell has several states in r²SCAN, and a calculation can end in one that is up to 0.1 eV per atom above the lowest, with another gap and another ranking of the magnetic orders.", "The ground state's moments on neptunium are the spins alone, without the orbital moments that spin–orbit coupling brings. The real moments on neptunium, and their order, may be quite different, or they may vanish.", "r²SCAN+rVV10 can choose the wrong magnetic order, or give one to a crystal that really has none."], "caution": "The crystal's structure or ground state is in some doubt; see the notes after the results.", "structure": {"cell": {"a": 7.641, "b": 4.391, "c": 7.681, "beta": 108.69}, "sites": [["Na", "1a", 0, 0, 0], ["Na", "1e", 0.5, 0.5, 0], ["Np", "1f", 0, 0.5, 0.5], ["Ge", "1g", 0.5, 0, 0.5], ["Te", "2m", 0.249, 0, 0.7311], ["Te", "2n", 0.2591, 0.5, 0.2758]], "relaxed_in": "r²SCAN+rVV10", "starting_structure": "a calculated one from the Alexandria database"}, "values": {"sites": {"Np": {"isomer_shift_mm_per_s": 4, "quadrupole_coupling_mm_per_s": null}}}, "ground_state": {"method": "r²SCAN+rVV10", "program": "dft", "energy_above_hull_meV_per_atom": 65, "magnetic_order": "antiferromagnetic"}, "notes_on_the_results": {"notes": ["At Np the calculation gives a quadrupole coupling eQVzz of −16.66 mm/s, from Vzz = −8.51 along a and η = 0.83, with Vzz in 10²¹ V/m².", "No quadrupole coupling is given as a value, since the f shell may be partly filled, and this calculation can't be relied on for which of its orbitals are filled.", "No hyperfine field is given, since at Np it usually comes mostly from the 5f electrons' orbital moment, which needs spin–orbit coupling.", "The remaining notes are on the crystal's structure and ground state.", "In r²SCAN+rVV10, a gap as narrow as this crystal's is often half the real one, or less."]}, "run_times": {"this_property": ["r²SCAN+rVV10 single point with electric field gradients (16 atoms, 72 k-points, spin-polarised, 800 eV cutoff): 4.2 min on 16 vCPUs (Intel Xeon)."]}}